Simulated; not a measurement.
{"formula": "Hg2CrTa2S6", "space_group": "C2/m", "property": "magnetic ground state among collinear orders", "method": {"name": "r²SCAN+rVV10", "program": "dft", "known_error": "On metals of V to Ni other than oxides and halides in our tests, it told rightly whether a magnet has a net moment or is an antiferromagnet in 82 of 96, made strong magnets' net moments 14% too large on average, and gave moments to 13 of 22 that have no magnetic order. Its competing phases and elements may have used any of our builds. Put on one zero, their energies agreed within 0.13 meV per atom in nine of ten, but about one magnetic run in fifty ended in another state."}, "notes": ["The moments are spins alone, and a site's is that within a sphere whose radius is about 0.4 of its atom's shortest bond.", "The values with spin–orbit coupling rest on a further run, with no atom moved and the spins started along c. All the others leave it out.", "Moments that are too large can reverse the polarisation's sign, as they do in iron.", "In our tests, without rVV10, r²SCAN made most magnetic metals' net moments too large, a few by over half. A weak moment can be several times too large, and even a large one may not be real.", "Without a U, r²SCAN+rVV10 can turn an insulating sulfide or selenide with moments into a metal, as r²SCAN did GaV₄S₈ in our tests, though most such metals had no gap in HSE06 either."], "caution": "Some of these results are doubtful; see the notes after them.", "structure": {"cell": {"a": 5.826, "b": 10.086, "c": 8.834, "beta": 104.33}, "sites": [["Hg", "4g", 0, 0.1748, 0], ["Cr", "2c", 0, 0, 0.5], ["Ta", "4h", 0, 0.3331, 0.5], ["S", "4i", 0.2616, 0, 0.329], ["S", "8j", 0.2275, 0.1633, 0.672]], "relaxed_in": "r²SCAN+rVV10", "starting_structure": "a calculated one from the Alexandria database"}, "values": {"magnetic_order": "ferromagnetic", "kind_of_order_is_decided_in_this_method": false, "net_moment_μB_per_formula_unit": 1.98, "magnetisation_T": 0.092, "site_moments_μB": {"Cr": 2.45, "Ta": -0.18}, "spin_polarisation_at_fermi_level_percent": -86, "with_spin_orbit": {"sizes_of_spin_moments_μB": {"Cr": 2.45, "Ta": 0.18}, "net_spin_moment_μB_per_formula_unit": 1.95}, "without_it_on_the_same_k_points": {"sizes_of_spin_moments_μB": {"Cr": 2.45, "Ta": 0.19}, "net_spin_moment_μB_per_formula_unit": 1.94}, "list_of_orders": [{"order": "parallel spins", "energy_meV_per_magnetic_atom": 0}, {"order": "spins opposed in none of the Cr–Cr pairs at 5.82 Å and all at 8.84 Å", "energy_meV_per_magnetic_atom": 0.3}, {"order": "spins opposed in 1/3 of the Cr–Cr pairs at 5.82 Å and none at 8.84 Å", "energy_meV_per_magnetic_atom": 50}, {"order": "spins opposed in 2/3 of the Cr–Cr pairs at 5.82 Å and none at 8.84 Å", "energy_meV_per_magnetic_atom": 87}]}, "ground_state": {"method": "r²SCAN+rVV10", "program": "dft", "energy_above_hull_meV_per_atom": 86}, "notes_on_the_results": {"notes": ["By their coarse meshes of k-points, the list's energies can be several meV off.", "The polarisation is averaged over about 0.1 eV, and is negative since it favours the minority spin.", "The magnetic order is undecided, since the lowest states are too close to rank with confidence. One of them has opposed spins and no net moment, and the values are for another.", "This is the lowest state found from 12 collinear starts. The list's distances and energies, per Cr, are from rougher runs with fewer k-points, on the structure relaxed from parallel spins. With the two compared states relaxed and with the full k-points, the best other state lies 0.6 meV per Cr higher. The list leaves out further states, from +93 up.", "It isn't a half-metal: the majority spin has a gap of 0.12 eV, but the Fermi level lies 0.05 eV below it."]}}